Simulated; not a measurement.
{"formula": "Sn4As3", "space_group": "R-3m", "property": "the optical frequencies, with the atoms that move in each", "method": {"name": "lattice dynamics at Γ, starting from the crystal as relaxed in rVV10", "program": "VASP 6.6.1", "run_in": "rVV10", "as_run": ["VASP calculated the vibrations at Γ from displacements in rVV10, for the relaxed crystal."], "in_general": "The harmonic frequencies at the zone centre of the primitive cell are calculated in the ground state's own method and magnetic order, for a metal or an insulator. They leave out the longitudinal shift, anharmonicity and the rest of the zone, so they can't show that a crystal is stable. Against 15 or more crystals' measurements, r²SCAN's and HSE06's highest frequency was typically 2 or 3% off, more if soft. Our DFT code gives the force constants, or VASP the forces on displaced atoms, from which our own scripts take them. The scripts impose the crystal's symmetry and the acoustic sum rule, and find the modes."}, "notes": ["VASP calculated the vibrations at Γ from displacements in rVV10, for the relaxed crystal."], "values": {"lowest_optical_vibration_at_Γ_in_cm⁻¹": 37, "highest_vibration_at_Γ_without_the_longitudinal_shift_in_cm⁻¹": 159}, "structure": {"cell": {"a": 4.197, "c": 37.338}, "sites": [["Sn", "6c", 0, 0, 0.1348], ["Sn", "6c", 0, 0, 0.2894], ["As", "3a", 0, 0, 0], ["As", "6c", 0, 0, 0.43]], "relaxed_in": "rVV10", "starting_structure": "a calculated one from the Materials Project"}, "notes_on_the_results": {"notes": ["Optical vibrations at Γ in cm⁻¹, each with the element that has the largest share of its kinetic energy: 37 (×2, 79% Sn), 47 (×2, 70% Sn), 62 (71% Sn), 74 (×2, 94% Sn), 75 (64% Sn), 104 (×2, 78% As), 107 (74% As), 121 (85% Sn), 135 (×2, 64% As), 144 (×2, 68% As), 151 (51% Sn), 159 (65% As).", "Each element's frequency in cm⁻¹, if one of its atoms moved in every primitive cell, all in step, with the other atoms held, as a root mean square over sites and directions: Sn 86 and As 112. The root mean square of all the frequencies at Γ, with the three acoustic ones as zero, is 98 cm⁻¹."]}, "run_times": {"this_calculation": ["VASP, rVV10 forces in one displaced cell for Γ phonons, 7 runs (7 atoms, 578 k-points): 4.3 to 6.9 min each on 16 vCPUs, summing to 38 min."]}}